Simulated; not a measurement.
{"material": "amorphous SiO₂/largely crystalline HfO₂ with an oxide layer of 75% Sc and 25% Mo", "family": "dipole layers between amorphous silica and largely crystalline hafnia", "design": {"dopant": "Sc", "codopant": "Mo", "share": 25}, "added_cations_1e14_per_cm2": {"Mo": 1.81, "Sc": 5.44}, "method": "Learned potentials made this structure. NEP89 quenched the two films, and PET-MAD relaxed them, and then, with every mass set to 25 u, melted the middle of the stack at 5000 K, held it at 3200 K for 4.5 ps, cooled it to 1400 K in 9 ps and then to 100 K, and relaxed it. r²SCAN at 500 eV (PAW, Γ point, dipole correction) then relaxed it for up to 12 steps, towards 0.12 eV/Å. Atoms tagged 0 stayed where the potentials put them, and those tagged 2 moved as one body. The undoped stacks' and crystalline oxides' values were calculated beforehand in the DFT code, with the same PAW files. A threshold shift is the vacuum step of a blank, which is the same stack with a layer of HfO₂, less this stack's.", "check_against_measurements": "This method missed its check: for six elements, differences between mean shifts were 0.32 V off, where 0.25 was allowed and predicting no change gives 0.44. That supports a large change's direction, and not its size. The other quantities are unchecked. No measured shift was compared for Mo. Measured with Sc alone, in other stacks: −0.05 V for a whole film of its oxide, with fixed charge taken out (Adachi et al., ECS Transactions 11(4), 157, 2007).", "limits": "There is no silicon channel, gate metal or fixed charge, and the layer was put at the interface by hand. The potentials have no explicit long-range electrostatics. PET-MAD's energies favour large dipoles more than r²SCAN's do, so it probably exaggerates differences between layers. The slab's free faces can set its gap. The melt's height is fixed by an assumed volume for each oxide, which the added thickness mostly repeats.", "note": "This is one small glass. Its step scatters from glass to glass by 0.6 to 1.2 V, depending on the layer, so only the mean of many is a prediction. A state's shares are as the DFT code divides it among the atoms, and another division would give other shares.", "zero_of_the_shifts": "The blank only adds HfO₂ to HfO₂, which should shift nothing, yet its vacuum step lies 0.26 ± 0.05 V from that of the stack with no layer, for an unknown cause. So the zero of these shifts is unsure by about that much, and those from the blank were mostly more negative than the measured ones. This layer's mean shift is negative from the blank and positive from the stack with no layer, so the calculation doesn't show which way it moves a threshold.", "threshold_shift_of_all_cells_V": {"mean": -0.052, "standard_error": 0.078, "cells": 125, "mean_from_the_stack_with_no_layer": 0.204}, "r2SCAN": {"vacuum_step_hafnia_less_silica_eV": -1.135, "slab_gap_eV": 2.397, "highest_filled_state_shares": {"Si": 0.0, "O": 0.95, "Hf": 0.05, "Mo": 0.0, "Sc": 0.0}, "lowest_empty_state_shares": {"Si": 0.01, "O": 0.36, "Hf": 0.03, "Mo": 0.59, "Sc": 0.01}, "threshold_shift_V": -0.132, "largest_force_left_eV_per_angstrom": 0.083, "dopants": {"Mo": {"effective_coordination_number": 4.48, "oxygen_bond_angstrom": 1.848, "share_of_its_oxygens_on_Si": 0.1, "share_of_its_oxygens_on_Hf": 0.8}, "Sc": {"effective_coordination_number": 4.44, "oxygen_bond_angstrom": 2.034, "share_of_its_oxygens_on_Si": 0.33, "share_of_its_oxygens_on_Hf": 0.67}}, "Si_O_Si_bridges": 40, "oxygens_on_one_Si": 16, "O_O_bonds": 0}, "structure_from_the_learned_potentials": {"cell_angstrom": [10.5, 10.5, 29.0], "elements": "Si O Si O O O O O O Si O O Si O O O Si O O O Si O O O Si O O O O O Si O Si Si Si Si Si Si O O O O O Si Si O O O Si O O Si O Si Si O O Si O Si O O O O Si O O O O O Si O O O O Hf O O O O Hf O O Hf O Hf Hf O O O O O Hf O Hf O Hf O Hf Hf Hf O Hf O Hf O Hf O Hf O O Hf O O Hf O Hf O O O O O O Hf Hf Hf Hf O O O O Hf O O O O O O O O O Hf O O O O O O O Mo Sc Sc Sc O O O O Sc O O Mo Sc O O O Sc O", "tags": "11010110011110111000000011111010111100011100100100101001100110111001000112222112122212121111211211121212221122211211221112111221122222221111221211111111111111111111111", "positions_angstrom": [[9.567, 5.91, 11.162], [8.923, 4.432, 11.398], [9.562, 9.841, 6.421], [8.259, 10.1, 12.066], [8.583, 8.67, 5.812], [0.661, 5.902, 10.807], [4.277, 3.538, 14.18], [3.155, 3.699, 7.976], [9.185, 4.072, 5.716], [2.977, 7.822, 13.362], [4.028, 9.653, 10.08], [0.319, 9.48, 12.021], [8.028, 8.061, 9.563], [2.905, 9.26, 7.708], [4.262, 7.377, 14.246], [7.56, 2.836, 13.153], [2.659, 9.358, 9.301], [1.441, 1.63, 7.411], [7.373, 2.01, 5.895], [2.531, 6.176, 7.426], [7.741, 3.559, 6.347], [5.068, 5.57, 7.705], [2.299, 7.861, 5.485], [6.284, 1.317, 8.167], [1.148, 1.361, 10.487], [1.348, 2.77, 9.711], [9.181, 9.198, 9.813], [5.934, 8.129, 18.829], [0.622, 6.997, 20.303], [8.574, 0.166, 7.437], [0.891, 8.595, 18.281], [7.752, 3.458, 8.002], [7.0, 9.094, 12.107], [6.724, 2.647, 9.012], [4.943, 3.408, 11.11], [7.621, 3.509, 11.685], [7.122, 0.737, 6.91], [2.515, 6.272, 5.808], [0.587, 4.054, 7.431], [7.519, 2.459, 10.423], [10.073, 1.093, 10.766], [3.229, 5.71, 9.78], [2.121, 0.061, 5.507], [1.067, 1.28, 5.842], [8.469, 7.186, 13.846], [4.037, 5.784, 5.331], [10.129, 0.573, 5.508], [1.924, 7.998, 9.8], [3.575, 5.255, 8.26], [0.416, 9.106, 6.932], [9.342, 6.652, 12.6], [7.108, 8.424, 6.511], [9.34, 8.144, 14.776], [5.492, 5.781, 6.145], [1.964, 9.177, 6.382], [6.853, 8.374, 10.661], [2.804, 6.928, 12.044], [1.657, 3.068, 8.148], [7.347, 8.009, 8.071], [2.128, 6.613, 10.598], [8.722, 6.637, 9.97], [6.373, 9.893, 6.352], [5.713, 9.87, 12.649], [3.237, 9.446, 13.144], [9.611, 10.06, 11.15], [0.985, 2.749, 5.133], [1.237, 5.369, 5.26], [5.289, 3.292, 9.511], [6.233, 7.219, 5.879], [6.572, 4.59, 5.819], [0.334, 4.105, 5.83], [7.147, 7.956, 13.29], [2.447, 3.428, 16.277], [2.399, 8.253, 22.046], [0.636, 3.319, 23.861], [4.148, 7.139, 22.333], [5.894, 5.732, 21.847], [5.576, 4.296, 18.915], [4.124, 1.819, 20.19], [7.652, 0.512, 23.798], [6.167, 9.753, 19.967], [4.144, 3.323, 23.86], [0.643, 0.51, 23.804], [4.142, 1.888, 22.335], [2.706, 1.427, 14.297], [0.648, 7.136, 22.34], [9.416, 6.281, 19.413], [7.64, 3.322, 23.857], [2.744, 4.602, 18.416], [3.719, 9.864, 16.267], [0.624, 1.64, 20.227], [6.081, 4.568, 15.839], [9.391, 4.472, 23.434], [2.299, 7.676, 18.43], [5.956, 6.176, 19.439], [2.387, 0.476, 21.85], [5.786, 2.272, 19.185], [1.553, 3.889, 13.534], [4.266, 8.494, 17.704], [2.39, 4.471, 23.435], [2.382, 0.616, 19.666], [5.892, 3.004, 22.04], [0.433, 7.532, 15.721], [4.141, 5.763, 23.801], [0.638, 1.886, 22.332], [4.154, 8.571, 23.861], [9.34, 0.618, 19.675], [0.433, 5.043, 18.694], [5.893, 4.473, 23.429], [7.648, 8.572, 23.859], [5.899, 8.256, 22.038], [2.292, 6.042, 19.717], [2.324, 1.202, 17.818], [9.391, 5.732, 21.854], [8.363, 4.673, 16.308], [4.872, 2.462, 17.255], [9.401, 9.724, 23.43], [9.402, 8.254, 22.046], [10.118, 5.654, 16.032], [1.046, 9.104, 16.754], [8.073, 9.598, 20.011], [0.653, 8.569, 23.867], [7.626, 1.897, 20.139], [3.474, 1.385, 16.26], [6.249, 2.786, 14.66], [7.644, 1.888, 22.328], [5.901, 9.721, 23.43], [7.668, 6.811, 20.26], [3.857, 9.653, 19.344], [5.896, 0.479, 21.847], [7.639, 5.764, 23.807], [7.648, 7.139, 22.334], [4.145, 0.512, 23.803], [2.389, 3.0, 22.049], [9.397, 0.479, 21.843], [2.384, 5.728, 21.851], [1.579, 7.957, 14.169], [9.276, 0.699, 17.768], [4.144, 6.691, 20.201], [0.753, 9.733, 19.402], [0.642, 5.761, 23.811], [2.4, 9.721, 23.435], [6.046, 0.457, 18.481], [9.39, 3.006, 22.041], [10.262, 3.398, 16.699], [5.372, 1.057, 15.002], [1.681, 0.112, 9.629], [6.174, 4.336, 11.673], [5.847, 8.456, 16.096], [1.212, 4.556, 16.996], [5.746, 6.632, 15.404], [4.118, 0.144, 11.703], [1.237, 10.328, 13.538], [10.488, 0.626, 14.689], [10.062, 7.631, 18.058], [4.793, 6.422, 17.36], [1.942, 6.03, 16.281], [4.377, 4.402, 17.19], [8.029, 5.416, 18.098], [2.066, 1.384, 11.886], [2.896, 2.96, 13.152], [5.034, 9.566, 14.685], [3.449, 3.907, 11.575], [4.887, 1.971, 11.881], [7.772, 6.051, 14.816], [9.595, 1.543, 16.102], [7.889, 2.73, 15.859]]}, "structure_after_r2SCAN": {"cell_angstrom": [10.5, 10.5, 29.0], "elements": "Si O Si O O O O O O Si O O Si O O O Si O O O Si O O O Si O O O O O Si O Si Si Si Si Si Si O O O O O Si Si O O O Si O O Si O Si Si O O Si O Si O O O O Si O O O O O Si O O O O Hf O O O O Hf O O Hf O Hf Hf O O O O O Hf O Hf O Hf O Hf Hf Hf O Hf O Hf O Hf O Hf O O Hf O O Hf O Hf O O O O O O Hf Hf Hf Hf O O O O Hf O O O O O O O O O Hf O O O O O O O Mo Sc Sc Sc O O O O Sc O O Mo Sc O O O Sc O", "tags": "11010110011110111000000011111010111100011100100100101001100110111001000112222112122212121111211211121212221122211211221112111221122222221111221211111111111111111111111", "positions_angstrom": [[9.646, 5.85, 11.048], [9.019, 4.374, 11.314], [9.562, 9.841, 6.421], [8.422, 9.975, 12.053], [8.583, 8.67, 5.812], [0.742, 5.831, 10.748], [4.444, 3.36, 14.223], [3.155, 3.699, 7.976], [9.185, 4.072, 5.716], [3.156, 7.698, 13.321], [4.095, 9.583, 10.056], [0.484, 9.368, 11.932], [8.126, 7.99, 9.513], [2.905, 9.26, 7.708], [4.459, 7.228, 14.156], [7.754, 2.741, 13.092], [2.708, 9.322, 9.3], [1.441, 1.63, 7.411], [7.373, 2.01, 5.895], [2.531, 6.176, 7.426], [7.741, 3.559, 6.347], [5.068, 5.57, 7.705], [2.299, 7.861, 5.485], [6.284, 1.317, 8.167], [1.237, 1.327, 10.487], [1.381, 2.748, 9.713], [9.273, 9.132, 9.765], [6.259, 7.95, 18.683], [0.966, 6.846, 20.149], [8.574, 0.166, 7.437], [1.205, 8.443, 18.167], [7.752, 3.458, 8.002], [7.156, 8.99, 12.082], [6.75, 2.635, 9.006], [5.043, 3.369, 11.134], [7.742, 3.435, 11.642], [7.122, 0.737, 6.91], [2.515, 6.272, 5.808], [0.587, 4.054, 7.431], [7.579, 2.393, 10.383], [10.171, 1.022, 10.782], [3.286, 5.671, 9.78], [2.121, 0.061, 5.507], [1.067, 1.28, 5.842], [8.634, 7.102, 13.789], [4.037, 5.784, 5.331], [10.129, 0.573, 5.508], [1.981, 7.961, 9.796], [3.575, 5.255, 8.26], [0.416, 9.106, 6.932], [9.389, 6.651, 12.442], [7.108, 8.424, 6.511], [9.572, 7.993, 14.715], [5.492, 5.781, 6.145], [1.964, 9.177, 6.382], [7.0, 8.218, 10.673], [2.902, 6.823, 12.01], [1.657, 3.068, 8.148], [7.347, 8.009, 8.071], [2.188, 6.574, 10.583], [8.84, 6.551, 9.814], [6.373, 9.893, 6.352], [5.866, 9.794, 12.543], [3.424, 9.309, 13.078], [9.752, 9.965, 11.11], [0.985, 2.749, 5.133], [1.237, 5.369, 5.26], [5.338, 3.297, 9.529], [6.233, 7.219, 5.879], [6.572, 4.59, 5.819], [0.334, 4.105, 5.83], [7.284, 7.92, 13.337], [2.66, 3.235, 16.191], [2.755, 8.11, 21.889], [0.992, 3.177, 23.704], [4.504, 6.996, 22.176], [6.25, 5.59, 21.69], [5.868, 4.131, 18.772], [4.469, 1.67, 20.03], [8.008, 0.37, 23.641], [6.518, 9.566, 19.829], [4.5, 3.181, 23.703], [0.999, 0.368, 23.647], [4.498, 1.746, 22.178], [2.909, 1.23, 14.204], [1.004, 6.994, 22.183], [9.748, 6.096, 19.315], [7.996, 3.179, 23.7], [3.018, 4.414, 18.291], [3.989, 9.687, 16.148], [0.972, 1.506, 20.072], [6.342, 4.408, 15.74], [9.746, 4.329, 23.278], [2.614, 7.521, 18.279], [6.304, 6.004, 19.305], [2.742, 0.333, 21.693], [6.125, 2.1, 19.014], [1.682, 3.706, 13.6], [4.569, 8.322, 17.582], [2.746, 4.328, 23.278], [2.725, 0.46, 19.532], [6.248, 2.861, 21.883], [0.645, 7.356, 15.69], [4.497, 5.62, 23.644], [0.994, 1.743, 22.176], [4.51, 8.429, 23.704], [9.692, 0.468, 19.53], [0.724, 4.846, 18.601], [6.249, 4.33, 23.272], [8.004, 8.429, 23.702], [6.255, 8.113, 21.881], [2.631, 5.882, 19.563], [2.607, 1.012, 17.683], [9.747, 5.589, 21.697], [8.603, 4.496, 16.202], [5.163, 2.287, 17.106], [9.757, 9.582, 23.274], [9.758, 8.111, 21.889], [10.364, 5.447, 15.911], [1.313, 8.968, 16.645], [8.411, 9.454, 19.894], [1.009, 8.426, 23.71], [7.985, 1.765, 19.97], [3.742, 1.206, 16.13], [6.468, 2.614, 14.612], [7.999, 1.745, 22.172], [6.257, 9.578, 23.273], [8.007, 6.678, 20.117], [4.17, 9.488, 19.212], [6.252, 0.336, 21.69], [7.995, 5.622, 23.65], [8.004, 6.996, 22.177], [4.501, 0.37, 23.646], [2.745, 2.857, 21.892], [9.753, 0.336, 21.686], [2.74, 5.585, 21.694], [1.768, 7.843, 14.135], [9.583, 0.438, 17.63], [4.48, 6.534, 20.043], [1.084, 9.567, 19.304], [0.998, 5.618, 23.655], [2.756, 9.579, 23.278], [6.362, 0.275, 18.344], [9.746, 2.864, 21.884], [10.452, 3.226, 16.64], [5.612, 0.872, 14.882], [1.755, 0.093, 9.603], [6.295, 4.267, 11.695], [6.104, 8.272, 15.991], [1.441, 4.371, 16.882], [5.971, 6.458, 15.29], [4.242, 0.072, 11.674], [1.412, 10.153, 13.484], [10.648, 0.545, 14.525], [10.394, 7.444, 17.934], [5.046, 6.25, 17.212], [2.171, 5.857, 16.18], [4.646, 4.231, 17.085], [8.325, 5.244, 17.994], [2.202, 1.329, 11.844], [3.051, 2.839, 13.168], [5.296, 9.38, 14.578], [3.568, 3.871, 11.641], [4.999, 1.916, 11.866], [8.001, 5.906, 14.707], [9.803, 1.375, 16.005], [8.09, 2.536, 15.805]]}, "run_times": ["melt and quench of 2 cells with the learned potential PET-MAD, 64 runs (167 atoms): 2,486 to 5,265 s each on 4 vCPUs (AMD EPYC, Intel Xeon).", "r²SCAN relaxation, 127 runs (167 atoms): 100 to 968 s each on 16 vCPUs (AMD EPYC, Intel Xeon).", "HSE06 single point, 4 runs (167 atoms): 435 to 449 s each on 16 vCPUs (AMD EPYC)."]}